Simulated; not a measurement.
{"formula": "FeCo3Sb12", "space_group": "R-3", "property": "Bader charges", "method": {"name": "r²SCAN, with Bader's analysis of the density", "program": "our DFT code", "known_error": "In our tests on over 100 crystals, our DFT code's and VASP's mean charges of an element differed by 0.01 e in the median, and by about 0.3 e at most, in perchlorates, where our DFT code's match a calculation with all the electrons."}, "notes": ["Sites are numbered by element in the order of the structure's list, and are given only where an element's atoms differ by 0.05 e or more.", "A Bader charge is not an oxidation state: in a salt it's usually smaller, and in an alloy it also counts how the atoms share the space.", "Our own script averages the atoms' charges, and gives any maximum of the density on a bond between two like atoms of a non-metal or metalloid to those atoms.", "Electrons between the atoms, as in an electride, count as an atom's unless the density has a maximum there.", "The values leave out spin–orbit coupling.", "The remaining notes are on the crystal's structure and ground state.", "r²SCAN puts the magnetic metals Cr, Fe and Co too low in energy beside many of their compounds, so one that has been made can seem unstable, most of all where that element is among its competing phases.", "r²SCAN can give a metal moments that are too large, or that the real one lacks, and can choose the wrong order."], "caution": "The crystal's structure or ground state is in some doubt; see the notes after the results.", "structure": {"cell": {"a": 12.892, "c": 7.819}, "sites": [["Fe", "3a", 0, 0, 0], ["Co", "9e", 0.5, 0, 0], ["Sb", "18f", 0.0057, 0.1726, 0.8296], ["Sb", "18f", 0.0592, 0.6088, 0.2837]], "relaxed_in": "r²SCAN", "starting_structure": "a guess, made by putting other elements into another crystal's structure, and relaxing or resizing it with learned potentials"}, "values": {"mean_charges_e": {"Fe": 0.04, "Co": -0.23, "Sb": 0.06}, "charges_of_unlike_sites_e": {"Sb1": 0.02, "Sb2": 0.09}, "mean_basin_volumes_Å3": {"Fe": 13.5, "Co": 13.7, "Sb": 26.6}}, "ground_state": {"method": "r²SCAN", "program": "our DFT code", "energy_above_hull_meV_per_atom": 13, "magnetic_order": "antiferromagnetic", "kind_of_order_is_decided_in_this_method": false}, "notes_on_the_results": {"notes": ["The remaining notes are on the crystal's structure and ground state.", "The magnetic order is undecided, since the lowest states are too close to rank with confidence.", "The ground state's bands, in r²SCAN, touch or overlap only slightly, and that functional can close a real gap."]}, "run_times": {"this_property": ["Our DFT code, r²SCAN single point with Bader charges (32 atoms, 128 k-points, spin-polarised): 2.6 min on 16 vCPUs (AMD EPYC)."]}}